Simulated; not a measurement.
{"formula": "PbCl2", "space_group": "Pnma", "property": "an insulator's gap by self-consistent GW, the same whatever the starting functional", "method": {"name": "QSGW, starting from the crystal as relaxed in r²SCAN+rVV10", "program": "VASP 6.6.1; our DFT code", "as_run": ["QSGW, by VASP on top of our DFT code's G₀W₀, on the structure that r²SCAN+rVV10 relaxed in our DFT code, without spin–orbit coupling or phonons. Starting from HSE06, the levels and orbitals are iterated in both G and the screening."], "by_quantity": ["band gap, least direct gap: QSGW"], "in_general": "Quasiparticle self-consistent GW iterates the levels and orbitals until they reproduce themselves, so it doesn't depend on the starting functional. Its screening lacks the attraction between electrons and holes and is too weak, so its gaps were 0.55 eV wider than measured ones on average over 154 crystals (Großmann and colleagues, 2025). Spin–orbit coupling and phonons, which both narrow gaps, are left out. Our DFT code calculates the first step and VASP the further cycles. Our own scripts extrapolate the first step in plane waves and k-points, add the cycles' change, corrected for their coarse mesh, and interpolate onto denser bands."}, "notes": ["QSGW, by VASP on top of our DFT code's G₀W₀, on the structure that r²SCAN+rVV10 relaxed in our DFT code, without spin–orbit coupling or phonons. Starting from HSE06, the levels and orbitals are iterated in both G and the screening."], "structure": {"cell": {"a": 7.565, "b": 4.52, "c": 9.05}, "sites": [["Pb", "4c", 0.2382, 0.25, 0.0966], ["Cl", "4c", 0.0208, 0.25, 0.8382], ["Cl", "4c", 0.1422, 0.25, 0.4247]], "relaxed_in": "r²SCAN+rVV10", "starting_structure": "a measured one from the Crystallography Open Database"}, "values": {"band_gap_by_QSGW_in_eV": 6.44, "least_direct_gap_by_QSGW_in_eV": 6.59}, "notes_on_the_results": {"notes": ["Band gap by QSGW: 6.44 eV, indirect, from the zone-boundary point k = (0, 0.5, 0) to a point near k = (0.36, 0.26, 0.02). The least direct gap is 6.59 eV, at a point near k = (0.33, 0.31, 0). Here k is in the reciprocal axes of the conventional cell.", "Between the two edge states HSE06 gives a gap of 4.82 eV, one step of GW from it gives 5.83 and QSGW gives 6.44.", "Spin–orbit coupling narrows r²SCAN's gap by 0.72 eV, which isn't included."], "on_the_method": {"caveats": ["The numerical error is about ±0.15 eV, its largest part from interpolating between the mesh's k-points."], "uncertainty_of_the_calculation": {"band gap": "0.15 eV"}}}, "run_times": {"this_calculation": ["Our DFT code, G₀W₀@HSE06 quasiparticle energies with their ground state (12 atoms, 12 k-points, 759 bands, 100 eV screening cutoff): 69 min on 4 vCPUs (AMD EPYC).", "Our DFT code, G₀W₀@HSE06 quasiparticle energies with their ground state (12 atoms, 18 k-points, 759 bands, 100 eV screening cutoff): 12 min on 16 vCPUs (Intel Xeon).", "Our DFT code, G₀W₀@r²SCAN quasiparticle energies with their ground state, 3 runs (12 atoms, 2 k-points): from 41 s (759 bands, 100 eV screening cutoff) to 4.2 min (1,561 bands, 165 eV screening cutoff) on 4 vCPUs (AMD EPYC), summing to 6.3 min.", "Our DFT code, G₀W₀@r²SCAN quasiparticle energies with their ground state (12 atoms, 2 k-points, 3,018 bands, 260 eV screening cutoff): 11 min on 16 vCPUs (Intel Xeon).", "Our DFT code, r²SCAN+rVV10 single point with band energies, 2 runs (12 atoms, 45 k-points): 11 s (bands at 8 k-points) and 12 s (bands at 1 k-point) on 4 vCPUs (AMD EPYC).", "Our DFT code, r²SCAN single point, 2 runs (12 atoms): 5 s (45 k-points) and 18 s (120 k-points) on 4 vCPUs (AMD EPYC).", "Our DFT code, r²SCAN single point with band energies, 3 runs (12 atoms, 45 k-points): from 5 s (bands at 73 k-points) to 8 s (bands at 69 k-points) on 16 vCPUs, summing to 18 s.", "Our DFT code, r²SCAN single point with band energies, 2 runs (12 atoms, 45 k-points): 5 s (bands at 3 k-points) and 10 s (bands at 10 k-points) on 4 vCPUs (AMD EPYC).", "Our DFT code, r²SCAN+SOC single point with band energies (12 atoms, 45 k-points, with a search for the band edges over many further k-points): 2.6 min on 16 vCPUs (AMD EPYC)."]}}